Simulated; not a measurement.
{"formula": "Ta3VMo4", "space_group": "P4/mmm", "property": "plasma frequency and Fermi velocity", "method": {"name": "r²SCAN", "program": "The DFT code and BoltzTraP2 26.3.1", "known_error": "In our tests on 28 metals, its plasma frequencies missed the measured ones by 13% in the median and were mostly too high, most of all in the magnets Fe and FeSn, at 1.7 and 2.6 times the measured."}, "notes": ["BoltzTraP2 interpolated the bands from 960 irreducible k-points. The sums over the Fermi surface are at 300 K, without spin–orbit coupling. The plasma frequency is Drude's, unscreened. All electrons are taken to have one mean free path λ, which isn't calculated. Correlations that make electrons heavier are left out."], "structure": {"cell": {"a": 3.182, "c": 12.708}, "sites": [["Ta", "1a", 0, 0, 0], ["Ta", "2g", 0, 0, 0.2543], ["V", "1b", 0, 0, 0.5], ["Mo", "2h", 0.5, 0.5, 0.1277], ["Mo", "2h", 0.5, 0.5, 0.3825]], "relaxed_in": "r²SCAN", "starting_structure": "a calculated one from the Alexandria database"}, "values": {"plasma_frequency_eV": 7.33, "rms_fermi_velocity_1e5_m_per_s": 7.3, "resistivity_times_mean_free_path_1e-16_ohm_m2": 7.39, "lowest_plasma_frequency_eV": 6.62, "highest_plasma_frequency_eV": 7.67, "resistivity_times_mean_free_path_along_best_axis_1e-16_ohm_m2": 6.73, "resistivity_times_mean_free_path_along_worst_axis_1e-16_ohm_m2": 9.2}, "ground_state": {"method": "r²SCAN", "program": "dft", "energy_above_hull_meV_per_atom": 34, "magnetic_order": "none"}, "notes_on_the_results": {"notes": ["The plasma frequency is 7.67 eV in the ab plane and 6.62 along c, with a root mean square of 7.33. On their own k-mesh, these sums have 0.62 states per eV and atom at the Fermi level.", "The resistivity times λ is 6.73 × 10⁻¹⁶ Ω m² in the ab plane and 9.20 along c, with a harmonic mean of 7.39."]}, "run_times": {"this_property": ["r²SCAN single point with band energies, 2 runs (8 atoms, 324 k-points): 13 s (bands at 77 k-points) and 17 s (bands at 180 k-points) on 4 vCPUs (AMD EPYC).", "r²SCAN single point with band energies, 5 runs (8 atoms, 324 k-points): from 10 s (bands at 320 k-points) to 18 s (bands at 960 k-points) on 16 vCPUs (AMD EPYC), summing to 59 s.", "BoltzTraP2, band interpolation and Boltzmann transport, 4 runs (8 atoms, 12 bands): from 12 s (396 irreducible k-points) to 18 s (960 irreducible k-points) on 4 vCPUs (AMD EPYC), summing to 56 s.", "Together these used 21 vCPU-minutes."]}}